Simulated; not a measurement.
{"material": "amorphous SiO₂/largely crystalline HfO₂ with an oxide layer of 75% Li and 25% Al", "family": "dipole layers between amorphous silica and largely crystalline hafnia", "design": {"dopant": "Al", "codopant": "Li", "share": 75}, "added_cations_1e14_per_cm2": {"Al": 1.81, "Li": 5.44}, "method": "Learned potentials made this structure. NEP89 quenched the two films, and PET-MAD relaxed them, and then, with every mass set to 25 u, melted the middle of the stack at 5000 K, held it at 3200 K for 4.5 ps, cooled it to 1400 K in 9 ps and then to 100 K, and relaxed it. r²SCAN at 500 eV (PAW, Γ point, dipole correction) then relaxed it for up to 12 steps, towards 0.12 eV/Å. Atoms tagged 0 stayed where the potentials put them, and those tagged 2 moved as one body. The undoped stacks' and crystalline oxides' values were calculated beforehand in the DFT code, with the same PAW files. A threshold shift is the vacuum step of a blank, which is the same stack with a layer of HfO₂, less this stack's.", "check_against_measurements": "This method missed its check: for six elements, differences between mean shifts were 0.32 V off, where 0.25 was allowed and predicting no change gives 0.44. That supports a large change's direction, and not its size. The other quantities are unchecked. Measured with Al alone, in other stacks: +40 mV for each 10¹⁴/cm² (Suarez-Segovia et al., IEEE Electron Device Letters), and +0.12 V for 0.56 nm of its oxide (Zheng et al., IEEE Transactions on Electron Devices, 2022). No measured shift was compared for Li.", "limits": "There is no silicon channel, gate metal or fixed charge, and the layer was put at the interface by hand. The potentials have no explicit long-range electrostatics. PET-MAD's energies favour large dipoles more than r²SCAN's do, so it probably exaggerates differences between layers. The slab's free faces can set its gap. The melt's height is fixed by an assumed volume for each oxide, which the added thickness mostly repeats.", "note": "This is one small glass. Its step scatters from glass to glass by 0.6 to 1.2 V, depending on the layer, so only the mean of many is a prediction. A state's shares are as the DFT code divides it among the atoms, and another division would give other shares.", "zero_of_the_shifts": "The blank only adds HfO₂ to HfO₂, which should shift nothing, yet its vacuum step lies 0.26 ± 0.05 V from that of the stack with no layer, for an unknown cause. So the zero of these shifts is unsure by about that much, and those from the blank were mostly more negative than the measured ones.", "threshold_shift_of_all_cells_V": {"mean": -0.633, "standard_error": 0.081, "cells": 126, "mean_from_the_stack_with_no_layer": -0.372}, "r2SCAN": {"vacuum_step_hafnia_less_silica_eV": -1.392, "slab_gap_eV": 3.84, "highest_filled_state_shares": {"Si": 0.06, "O": 0.92, "Hf": 0.0, "Li": 0.02, "Al": 0.0}, "lowest_empty_state_shares": {"Si": 0.0, "O": 0.38, "Hf": 0.61, "Li": 0.0, "Al": 0.0}, "threshold_shift_V": -0.913, "largest_force_left_eV_per_angstrom": 0.099, "dopants": {"Al": {"effective_coordination_number": 4.48, "oxygen_bond_angstrom": 1.813, "share_of_its_oxygens_on_Si": 0.56, "share_of_its_oxygens_on_Hf": 0.56}, "Li": {"effective_coordination_number": 2.88, "oxygen_bond_angstrom": 1.972, "share_of_its_oxygens_on_Si": 0.47, "share_of_its_oxygens_on_Hf": 0.63}}, "Si_O_Si_bridges": 42, "oxygens_on_one_Si": 12, "O_O_bonds": 0}, "structure_from_the_learned_potentials": {"cell_angstrom": [10.5, 10.5, 28.0], "elements": "Si O Si Si Si O O Si O O Si O O O O O Si O Si O O O O Si O Si Si O O O O Si O O O Si Si Si O O O Si Si Si Si O Si O O O O O O Si O O Si O O O O O O O O O Si O O Si O O Hf Hf O O O O Hf O Hf O O O O O O O Hf O O O O Hf Hf O O O Hf Hf O O Hf Hf O O O Hf O O O O O O O Hf Hf O Hf O O O O O O O O Hf O Hf O Hf Hf O O Hf O Hf O Hf O Hf Hf O O O O Li Li O O Li Al Al Li O Li Li", "tags": "00010100000110000111010101100011010000111011011010101100001101001110101121222121112211121121222212212221221122112221221111221112121121122122111111111111111111", "positions_angstrom": [[4.517, 4.554, 6.368], [3.075, 4.313, 7.062], [4.161, 9.939, 6.385], [7.378, 7.855, 12.378], [8.043, 7.101, 6.451], [3.899, 0.388, 10.492], [4.951, 3.144, 5.712], [3.866, 0.668, 8.866], [1.1, 3.578, 8.728], [8.564, 9.489, 8.817], [5.426, 1.963, 6.729], [9.763, 0.064, 11.092], [8.211, 3.943, 12.728], [9.339, 2.092, 8.456], [1.422, 2.11, 6.621], [8.844, 5.83, 5.854], [1.598, 0.598, 7.202], [5.981, 8.598, 12.818], [2.778, 10.004, 11.372], [7.896, 8.853, 11.241], [9.036, 8.365, 6.513], [5.534, 4.246, 11.865], [6.899, 2.22, 7.294], [1.428, 5.636, 13.029], [2.257, 0.732, 8.68], [5.631, 5.743, 11.359], [9.184, 9.244, 10.327], [7.51, 6.721, 7.949], [4.508, 1.939, 8.083], [8.569, 0.456, 6.56], [1.67, 6.534, 9.17], [1.282, 7.468, 10.35], [5.689, 4.797, 7.475], [2.436, 4.319, 12.923], [2.621, 10.382, 6.166], [6.006, 6.187, 8.247], [9.541, 4.578, 6.57], [8.461, 1.982, 7.075], [4.431, 6.716, 11.898], [5.624, 5.922, 9.763], [10.22, 8.021, 10.34], [9.264, 9.726, 7.35], [1.446, 1.515, 15.908], [2.859, 3.362, 14.199], [1.624, 3.633, 7.175], [1.618, 0.375, 12.122], [0.028, 0.636, 12.438], [5.227, 0.574, 5.914], [7.059, 6.371, 11.857], [0.638, 4.596, 6.311], [10.278, 2.231, 12.529], [5.017, 7.252, 7.527], [2.152, 8.861, 10.436], [4.466, 7.966, 12.941], [9.304, 4.631, 8.204], [4.519, 5.859, 5.377], [5.155, 7.275, 5.9], [0.322, 10.137, 7.394], [1.715, 6.49, 14.376], [3.535, 9.232, 12.596], [6.736, 7.377, 5.516], [1.594, 2.341, 14.538], [4.384, 8.617, 5.479], [4.37, 9.854, 8.025], [1.486, 6.644, 11.782], [9.827, 3.808, 10.618], [9.692, 3.687, 12.231], [8.979, 3.137, 6.053], [4.313, 7.44, 14.437], [10.008, 3.449, 9.089], [2.151, 0.072, 16.272], [10.435, 4.93, 13.017], [3.725, 2.933, 21.102], [5.431, 6.746, 18.374], [8.968, 1.522, 20.617], [3.727, 1.561, 22.577], [1.978, 4.051, 20.8], [3.582, 0.218, 18.637], [0.226, 2.937, 21.098], [5.322, 3.101, 16.976], [5.283, 1.627, 18.422], [6.763, 5.309, 18.277], [5.474, 1.523, 20.616], [3.723, 6.821, 22.548], [5.603, 8.278, 16.848], [7.73, 2.044, 15.987], [7.375, 8.116, 18.94], [1.98, 9.308, 20.788], [7.177, 4.267, 16.582], [10.375, 1.428, 16.385], [7.226, 4.382, 22.621], [7.595, 6.061, 15.729], [3.722, 4.379, 22.623], [0.228, 8.191, 21.069], [5.474, 5.529, 22.186], [8.974, 4.048, 20.806], [2.106, 2.48, 17.077], [3.731, 9.617, 22.607], [8.978, 0.267, 22.194], [8.746, 0.332, 15.537], [5.473, 4.049, 20.811], [0.228, 4.381, 22.615], [7.228, 8.188, 21.073], [3.484, 4.227, 17.463], [0.225, 6.821, 22.54], [5.471, 6.776, 20.594], [3.741, 2.788, 19.003], [9.091, 9.036, 18.392], [5.483, 9.306, 20.792], [1.978, 6.781, 20.59], [8.961, 3.868, 17.483], [1.645, 5.226, 17.536], [7.223, 1.563, 22.578], [0.23, 9.619, 22.607], [0.227, 1.562, 22.568], [9.013, 1.965, 18.304], [3.73, 8.189, 21.07], [7.223, 6.821, 22.549], [5.817, 1.786, 15.1], [3.748, 8.154, 18.839], [2.536, 7.772, 16.573], [6.512, 1.674, 13.208], [8.97, 6.778, 20.591], [7.232, 9.618, 22.612], [3.748, 5.586, 18.959], [7.137, 2.442, 18.959], [8.219, 0.206, 17.675], [1.977, 5.529, 22.179], [7.025, 10.064, 14.89], [7.223, 2.935, 21.104], [0.313, 2.697, 19.021], [7.218, 8.015, 15.548], [8.975, 5.529, 22.181], [0.266, 7.864, 18.855], [6.343, 3.808, 14.709], [5.48, 0.267, 22.196], [1.981, 1.525, 20.615], [2.071, 6.878, 18.464], [8.978, 9.306, 20.789], [1.981, 0.267, 22.193], [0.068, 0.061, 18.739], [1.718, 1.129, 18.654], [3.838, 9.424, 17.101], [4.526, 5.879, 16.68], [8.952, 8.723, 16.339], [5.112, 0.518, 16.66], [3.083, 4.484, 15.366], [8.481, 5.685, 13.853], [6.671, 10.423, 12.891], [4.09, 2.346, 14.192], [9.936, 0.054, 13.848], [0.363, 3.942, 17.49], [3.265, 6.392, 15.423], [6.582, 3.413, 12.99], [2.321, 4.973, 9.536], [8.217, 7.691, 13.725], [8.505, 5.376, 19.089], [1.143, 8.111, 15.242]]}, "structure_after_r2SCAN": {"cell_angstrom": [10.5, 10.5, 28.0], "elements": "Si O Si Si Si O O Si O O Si O O O O O Si O Si O O O O Si O Si Si O O O O Si O O O Si Si Si O O O Si Si Si Si O Si O O O O O O Si O O Si O O O O O O O O O Si O O Si O O Hf Hf O O O O Hf O Hf O O O O O O O Hf O O O O Hf Hf O O O Hf Hf O O Hf Hf O O O Hf O O O O O O O Hf Hf O Hf O O O O O O O O Hf O Hf O Hf Hf O O Hf O Hf O Hf O Hf Hf O O O O Li Li O O Li Al Al Li O Li Li", "tags": "00010100000110000111010101100011010000111011011010101100001101001110101121222121112211121121222212212221221122112221221111221112121121122122111111111111111111", "positions_angstrom": [[4.517, 4.554, 6.368], [3.075, 4.313, 7.062], [4.161, 9.939, 6.385], [7.514, 7.93, 12.165], [8.043, 7.101, 6.451], [3.986, 0.396, 10.485], [4.951, 3.144, 5.712], [3.866, 0.668, 8.866], [1.1, 3.578, 8.728], [8.564, 9.489, 8.817], [5.426, 1.963, 6.729], [10.033, 0.239, 10.838], [8.575, 4.135, 12.898], [9.339, 2.092, 8.456], [1.422, 2.11, 6.621], [8.844, 5.83, 5.854], [1.598, 0.598, 7.202], [6.114, 8.746, 12.43], [2.923, 9.966, 11.362], [8.252, 9.088, 11.357], [9.036, 8.365, 6.513], [5.954, 4.303, 11.811], [6.899, 2.22, 7.294], [1.903, 5.617, 12.701], [2.257, 0.732, 8.68], [5.832, 5.773, 11.262], [9.394, 9.362, 10.249], [7.51, 6.721, 7.949], [4.508, 1.939, 8.083], [8.569, 0.456, 6.56], [1.705, 6.756, 8.747], [1.447, 7.516, 10.076], [5.689, 4.797, 7.475], [2.836, 4.249, 12.668], [2.621, 10.382, 6.166], [6.006, 6.187, 8.247], [9.541, 4.578, 6.57], [8.461, 1.982, 7.075], [4.656, 6.652, 11.99], [5.474, 5.883, 9.708], [10.418, 8.121, 10.275], [9.264, 9.726, 7.35], [1.728, 1.408, 15.64], [3.151, 3.331, 14.002], [1.624, 3.633, 7.175], [1.771, 0.332, 12.099], [0.189, 0.705, 12.281], [5.227, 0.574, 5.914], [7.253, 6.574, 11.363], [0.638, 4.596, 6.311], [10.526, 2.303, 12.425], [5.017, 7.252, 7.527], [2.378, 8.825, 10.384], [4.727, 8.012, 12.866], [9.304, 4.631, 8.204], [4.519, 5.859, 5.377], [5.155, 7.275, 5.9], [0.322, 10.137, 7.394], [2.373, 6.627, 13.887], [3.616, 9.16, 12.624], [6.736, 7.377, 5.516], [1.866, 2.345, 14.333], [4.384, 8.617, 5.479], [4.37, 9.854, 8.025], [1.807, 6.375, 11.271], [9.825, 3.858, 10.605], [9.976, 3.792, 12.221], [8.979, 3.137, 6.053], [4.892, 7.568, 14.414], [10.008, 3.449, 9.089], [2.445, -0.078, 15.784], [10.893, 4.975, 12.894], [3.893, 2.919, 20.919], [5.632, 6.725, 18.243], [9.136, 1.508, 20.434], [3.895, 1.546, 22.393], [2.145, 4.037, 20.617], [3.707, 0.214, 18.429], [0.394, 2.922, 20.914], [5.501, 3.05, 16.819], [5.432, 1.604, 18.253], [6.943, 5.275, 18.243], [5.641, 1.508, 20.433], [3.89, 6.806, 22.364], [5.78, 8.287, 16.803], [7.972, 1.984, 15.926], [7.545, 8.086, 18.778], [2.148, 9.293, 20.605], [7.317, 4.301, 16.512], [10.665, 1.281, 16.135], [7.393, 4.367, 22.438], [7.771, 6.106, 15.71], [3.89, 4.364, 22.439], [0.396, 8.177, 20.885], [5.641, 5.515, 22.003], [9.142, 4.034, 20.622], [2.385, 2.328, 16.845], [3.899, 9.603, 22.423], [9.146, 0.252, 22.011], [8.94, 0.251, 15.389], [5.641, 4.035, 20.627], [0.395, 4.367, 22.432], [7.396, 8.173, 20.889], [3.678, 4.19, 17.263], [0.392, 6.806, 22.357], [5.639, 6.762, 20.411], [3.903, 2.789, 18.826], [9.271, 8.969, 18.192], [5.65, 9.291, 20.608], [2.145, 6.766, 20.407], [9.138, 3.896, 17.31], [1.835, 5.162, 17.34], [7.39, 1.549, 22.395], [0.397, 9.604, 22.423], [0.395, 1.548, 22.384], [9.135, 1.974, 18.092], [3.897, 8.174, 20.887], [7.39, 6.807, 22.366], [6.083, 1.744, 14.962], [3.889, 8.137, 18.678], [2.856, 7.677, 16.333], [6.908, 1.745, 13.101], [9.137, 6.763, 20.408], [7.4, 9.604, 22.428], [3.919, 5.577, 18.73], [7.295, 2.443, 18.774], [8.432, 0.17, 17.554], [2.145, 5.515, 21.996], [7.176, 10.077, 14.703], [7.39, 2.92, 20.92], [0.471, 2.675, 18.804], [7.242, 8.004, 15.392], [9.143, 5.514, 21.998], [0.443, 7.796, 18.653], [6.569, 3.804, 14.645], [5.648, 0.252, 22.012], [2.149, 1.51, 20.432], [2.244, 6.836, 18.252], [9.145, 9.292, 20.606], [2.148, 0.252, 22.009], [0.299, -0.042, 18.549], [1.849, 1.123, 18.491], [4.043, 9.405, 16.938], [4.868, 5.782, 16.487], [9.036, 8.714, 16.149], [5.335, 0.475, 16.519], [3.318, 4.492, 15.153], [8.757, 5.779, 13.98], [7.095, 10.509, 12.66], [4.372, 2.301, 14.041], [10.006, 0.058, 13.605], [0.518, 3.925, 17.262], [3.684, 6.383, 15.211], [6.956, 3.485, 12.962], [2.275, 5.213, 9.418], [8.153, 7.571, 13.575], [8.73, 5.364, 18.93], [1.974, 8.517, 14.762]]}, "run_times": ["melt and quench of 2 cells with the learned potential PET-MAD, 64 runs (158 atoms): 1,994 to 8,509 s each on 4 vCPUs (AMD EPYC, Intel Xeon).", "r²SCAN relaxation, 126 runs (158 atoms): 89 to 1,089 s each on 16 vCPUs (AMD EPYC, Intel Xeon).", "HSE06 single point, 4 runs (158 atoms): 384 to 628 s each on 16 vCPUs (AMD EPYC, Intel Xeon)."]}